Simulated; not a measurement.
{"formula": "Ca2Ge7O16", "space_group": "P-4b2", "property": "elastic stiffness", "method": {"name": "r²SCAN, from the stresses under strains of about 1% with the atoms relaxed, at 0 K", "program": "dft", "known_error": "In our tests of r²SCAN on semiconductors and insulators without moments, the bulk modulus was typically 6% from the measured one (167 crystals), and the shear modulus 4%, mostly too high (57)."}, "notes": ["The constants are the independent ones, in Voigt's notation, with x along a and y in the plane of a and b.", "The first three moduli are a polycrystal's, as Hill's means of Reuss's and Voigt's bounds, and they give the sound speeds and the Debye temperature. The hydrostatic bulk modulus is a single crystal's, in the limit of zero pressure. The minimum conductivity is Cahill's estimate of what vibrations alone would carry in the same solid fully disordered, at high temperature, and isn't the crystal's.", "An elastically stable crystal can still have unstable vibrations.", "The remaining notes are on the crystal's structure and ground state.", "The gap in r²SCAN is typically 20 to 30% too narrow, by our tests."], "caution": "Some of these results are doubtful; see the notes after them.", "values": {"bulk_modulus_GPa": 124, "shear_modulus_GPa": 35.4, "young_modulus_GPa": 97.0, "poisson_ratio": 0.37, "elastically_stable": true, "elastic_constants_GPa": {"C11": 147, "C12": 130, "C13": 83.8, "C33": 232, "C44": 49.8, "C66": 49.2}, "density_g_per_cm3": 4.66, "hydrostatic_bulk_modulus_GPa": 124, "bulk_modulus_bounds_GPa": [124, 125], "shear_modulus_bounds_GPa": [25.8, 45.0], "universal_anisotropy_index": 3.7, "bulk_over_shear_modulus": 3.51, "young_moduli_along_x_y_z_GPa": [31.4, 31.4, 182], "linear_compressibilities_along_x_y_z_per_TPa": [2.95, 2.95, 2.17], "longitudinal_sound_speed_km_per_s": 6.06, "transverse_sound_speed_km_per_s": 2.75, "mean_sound_speed_km_per_s": 3.11, "debye_temperature_K": 404, "minimum_lattice_thermal_conductivity_W_per_m_K": 1.2}, "structure": {"cell": {"a": 11.372, "c": 4.651}, "sites": [["Ca", "4g", 0.1648, 0.6648, 0], ["Ge", "2d", 0, 0.5, 0.5], ["Ge", "4g", 0.3664, 0.8664, 0], ["Ge", "8i", 0.0666, 0.1875, 0.4904], ["O", "8i", 0.001, 0.3833, 0.2519], ["O", "8i", 0.0279, 0.2805, 0.7759], ["O", "8i", 0.0678, 0.8598, 0.3387], ["O", "8i", 0.1698, 0.2343, 0.2312]], "relaxed_in": "r²SCAN", "starting_structure": "a measured one from the Crystallography Open Database"}, "ground_state": {"method": "r²SCAN", "program": "dft", "energy_above_hull_meV_per_atom": 2, "magnetic_order": "none"}, "notes_on_the_results": {"notes": ["The crystal is so anisotropic that its polycrystal's shear modulus, and what follows from that, is only a rough guide."]}, "run_times": {"this_property": ["r²SCAN relaxation in a fixed cell for the elastic constants, 5 runs (50 atoms, 32 k-points): from 91 s (3 steps) to 5.4 min (7 steps) on 16 vCPUs (AMD EPYC), summing to 17 min."]}}